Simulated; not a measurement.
{"formula": "Sr4SnS5", "space_group": "I4", "property": "band gap under pressure", "method": {"name": "r²SCAN+rVV10, from cells of slightly less and more volume with the shape and atoms relaxed, at 0 K", "program": "dft", "known_error": "In our tests of r²SCAN on nine mostly stiff crystals without moments, the gap's dE/d ln V was on average 1.0 eV from the measured one and its dE/dP 7 meV per GPa, though a soft crystal's error per GPa can be many times that."}, "notes": ["The slopes leave out spin–orbit coupling, which can change them.", "The remaining notes are on the crystal's structure and ground state.", "The gap in r²SCAN+rVV10 is typically 20 to 30% too narrow, by our tests."], "values": {"gap_slope_with_pressure_meV_per_GPa": -106, "gap_slope_with_log_volume_eV": 5.47, "least_direct_gap_slope_with_log_volume_eV": 3.44, "hydrostatic_bulk_modulus_GPa": 51.7}, "structure": {"cell": {"a": 9.461, "c": 6.015}, "sites": [["Sr", "8c", 0.1014, 0.2993, 0], ["Sn", "2a", 0, 0, 0.4887], ["S", "2a", 0, 0, 0.0578], ["S", "8c", 0.0999, 0.3, 0.4983]], "relaxed_in": "r²SCAN+rVV10", "starting_structure": "a calculated one from the Alexandria database"}, "ground_state": {"method": "r²SCAN+rVV10", "program": "dft", "energy_above_hull_meV_per_atom": 24, "band_gap_eV": 2.13, "band_gap_with_spin_orbit_eV": 2.13, "magnetic_order": "none"}, "notes_on_the_results": {"notes": ["With 2% less and more volume (steps of 0.02 in ln V), and the shape and atoms relaxed, the pressure changes by +1.08 and −0.99 GPa, which is a bulk modulus of 51.7 GPa. Each 1% of volume changes a by 0.32% and c by 0.35%.", "The r²SCAN+rVV10 gap changes by −111 meV when squeezed and by +108 meV when stretched, so dE/d ln V is 5.47 eV and dE/dP is −105.8 meV per GPa.", "The least direct gap changes by −69 meV when squeezed and by +69 meV when stretched, so its dE/d ln V is 3.44 eV and its dE/dP is −66.6 meV per GPa."]}, "run_times": {"this_property": ["r²SCAN+rVV10 relaxation in a fixed cell, 5 runs (10 atoms, 160 k-points): from 8 s (1 step) to 16 s (4 steps) on 16 vCPUs (AMD EPYC), summing to 68 s.", "r²SCAN+rVV10 single point with band energies, 3 runs (10 atoms, 32 k-points, bands at 39 k-points): 16 to 21 s each on 4 vCPUs (AMD EPYC), summing to 58 s.", "Together these used 22 vCPU-minutes."]}}